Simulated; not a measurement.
{"material": "amorphous SiO₂/largely crystalline HfO₂ with an oxide layer of 50% Ba and 50% Nd", "family": "dipole layers between amorphous silica and largely crystalline hafnia", "design": {"dopant": "Ba", "codopant": "Nd", "share": 50}, "added_cations_1e14_per_cm2": {"Ba": 3.63, "Nd": 3.63}, "method": "Learned potentials made this structure. NEP89 quenched the two films, and PET-MAD relaxed them, and then, with every mass set to 25 u, melted the middle of the stack at 5000 K, held it at 3200 K for 4.5 ps, cooled it to 1400 K in 9 ps and then to 100 K, and relaxed it. r²SCAN in our DFT code at 500 eV (PAW, Γ point, dipole correction) then relaxed it for up to 12 steps, towards 0.12 eV/Å. Atoms tagged 0 stayed where the potentials put them, and those tagged 2 moved as one body. The undoped stacks' and crystalline oxides' values were calculated beforehand in our DFT code, with the same PAW files. A threshold shift is the vacuum step of a blank, which is the same stack with a layer of HfO₂, less this stack's. The learned potential is poor for open 4f shells, so it melted La in place of Nd, and only the DFT relaxation tells the two apart. There Nd is trivalent, with its 4f electrons held in the core, so their levels are left out of the gap.", "check_against_measurements": "This method missed its check: for six elements, differences between mean shifts were 0.32 V off, where 0.25 was allowed and predicting no change gives 0.44. That supports a large change's direction, and not its size. The other quantities are unchecked. No measured shift was compared for Ba. No measured shift was compared for Nd.", "limits": "There is no silicon channel, gate metal or fixed charge, and the layer was put at the interface by hand. The potentials have no explicit long-range electrostatics. PET-MAD's energies favour large dipoles more than r²SCAN's do, so it probably exaggerates differences between layers. The slab's free faces can set its gap. The melt's height is fixed by an assumed volume for each oxide, which the added thickness mostly repeats.", "note": "This is one small glass. Its step scatters from glass to glass by 0.6 to 1.2 V, depending on the layer, so only the mean of many is a prediction. A state's shares are as our DFT code divides it among the atoms, and another division would give other shares.", "caution": "Some of these results are doubtful; see the notes after them.", "zero_of_the_shifts": "The blank only adds HfO₂ to HfO₂, which should shift nothing, yet its vacuum step lies 0.26 ± 0.05 V from that of the stack with no layer, for an unknown cause. So the zero of these shifts is unsure by about that much, and those from the blank were mostly more negative than the measured ones.", "threshold_shift_of_all_cells_V": {"mean": -1.04, "standard_error": 0.076, "cells": 128, "mean_from_the_stack_with_no_layer": -0.775}, "r2SCAN": {"vacuum_step_hafnia_less_silica_eV": -0.058, "slab_gap_eV": 3.652, "highest_filled_state_shares": {"O": 0.94, "Si": 0.0, "Hf": 0.03, "Ba": 0.02, "Nd": 0.01}, "lowest_empty_state_shares": {"O": 0.68, "Si": 0.28, "Hf": 0.0, "Ba": 0.02, "Nd": 0.02}, "threshold_shift_V": -1.764, "largest_force_left_eV_per_angstrom": 0.131, "dopants": {"Ba": {"effective_coordination_number": 5.38, "oxygen_bond_angstrom": 2.67, "share_of_its_oxygens_on_Si": 0.55, "share_of_its_oxygens_on_Hf": 0.45}, "Nd": {"effective_coordination_number": 5.6, "oxygen_bond_angstrom": 2.366, "share_of_its_oxygens_on_Si": 0.4, "share_of_its_oxygens_on_Hf": 0.6}}, "Si_O_Si_bridges": 43, "oxygens_on_one_Si": 10, "O_O_bonds": 0}, "structure_from_the_learned_potentials": {"cell_angstrom": [10.5, 10.5, 29.0], "elements": "O O Si O O O O O O Si Si Si Si O O Si O Si O O O Si Si O O Si O O Si O O O O Si O Si Si O O Si O O O O O O O O Si O O O Si O O O O Si Si Si Si O Si Si O O O O O Si O O Hf O O Hf O Hf Hf O O O Hf Hf O O Hf O Hf O Hf O O O Hf O Hf O O O O O Hf O O O O O O O O O O O O O O O O Hf O O Hf Hf O O O Hf O O Hf Hf O O O Hf O O Hf Hf O Hf Hf Hf O Ba O O O Nd O O Nd Nd Ba O Ba Nd Ba O O O", "tags": "110010010100100011101110111010101001111001101001011001010110000100111010212121212121211122222212111112212222111211112111111211222211222212212122111111111111111111", "positions_angstrom": [[0.838, 2.734, 18.796], [4.753, 4.62, 12.729], [0.344, 5.976, 5.95], [9.718, 9.804, 5.138], [4.071, 4.24, 10.233], [4.152, 6.838, 7.636], [7.251, 0.693, 5.022], [9.326, 4.208, 9.943], [0.529, 8.757, 7.257], [5.906, 10.266, 13.035], [0.458, 9.596, 8.629], [3.5, 6.407, 6.209], [5.228, 4.93, 11.258], [6.832, 5.11, 6.5], [0.654, 3.058, 7.681], [5.507, 4.121, 6.368], [6.884, 10.473, 9.494], [8.981, 8.897, 10.886], [7.812, 5.782, 8.854], [6.113, 8.684, 7.642], [2.882, 2.282, 8.936], [4.381, 3.015, 9.166], [7.999, 5.081, 10.317], [4.323, 5.068, 5.753], [8.978, 10.13, 11.863], [0.27, 7.394, 12.832], [5.393, 6.539, 11.023], [5.189, 3.599, 7.876], [1.246, 2.034, 8.76], [5.562, 2.706, 5.496], [6.605, 4.3, 10.628], [8.28, 10.356, 7.226], [6.453, 0.911, 12.015], [6.818, 10.139, 7.909], [4.544, 0.043, 5.106], [9.575, 2.826, 10.712], [3.06, 1.126, 14.07], [4.681, 8.556, 9.698], [9.561, 9.224, 9.388], [5.759, 1.071, 5.659], [3.595, 9.379, 7.257], [6.88, 9.842, 14.214], [5.391, 1.986, 9.922], [9.48, 6.137, 6.879], [1.184, 0.164, 18.043], [8.721, 3.647, 7.23], [3.735, 7.748, 5.248], [1.687, 9.302, 9.642], [0.486, 8.895, 5.623], [0.549, 2.295, 10.248], [5.342, 9.004, 12.079], [1.92, 6.02, 6.427], [4.563, 8.34, 8.061], [3.078, 7.295, 16.343], [1.916, 9.595, 5.178], [8.34, 5.54, 11.869], [0.292, 7.362, 5.053], [5.851, 8.066, 10.821], [6.76, 1.266, 10.464], [8.717, 0.44, 5.754], [3.476, 9.358, 5.628], [0.119, 4.393, 5.471], [10.071, 3.192, 6.465], [9.291, 4.785, 12.982], [9.642, 1.796, 5.753], [0.574, 0.648, 8.253], [10.178, 8.192, 14.092], [8.227, 1.979, 10.442], [3.317, 2.635, 14.548], [8.234, 5.179, 7.367], [7.445, 8.176, 10.661], [5.866, 0.78, 7.256], [6.63, 5.902, 22.451], [6.991, 2.725, 16.494], [4.881, 7.016, 22.16], [6.792, 6.758, 18.214], [6.629, 4.529, 23.923], [4.85, 4.368, 19.762], [1.383, 3.239, 23.551], [6.517, 8.404, 19.752], [3.132, 4.53, 23.922], [8.14, 0.357, 18.225], [8.381, 8.489, 23.547], [1.147, 9.675, 19.845], [1.384, 9.744, 21.964], [0.161, 5.705, 13.032], [8.272, 4.292, 19.928], [8.595, 5.419, 18.285], [3.13, 5.902, 22.448], [3.13, 9.779, 23.923], [10.131, 0.656, 22.447], [10.131, 4.532, 23.924], [3.131, 2.089, 23.978], [6.631, 7.338, 23.976], [10.208, 6.876, 18.626], [1.382, 4.493, 21.967], [8.44, 4.044, 16.503], [8.494, 8.022, 18.278], [3.189, 3.201, 20.007], [3.047, 0.22, 20.252], [9.754, 10.23, 16.21], [8.379, 4.494, 21.968], [8.381, 3.238, 23.55], [2.433, 0.191, 15.226], [10.131, 2.09, 23.975], [3.13, 7.338, 23.973], [4.881, 1.767, 22.16], [10.131, 7.341, 23.975], [6.685, 0.457, 20.342], [9.751, 3.277, 12.301], [6.36, 8.038, 16.818], [8.379, 9.743, 21.963], [10.138, 5.375, 20.314], [10.068, 0.415, 20.221], [6.549, 3.144, 20.014], [5.113, 0.498, 18.215], [8.38, 7.018, 22.159], [4.893, 5.81, 18.253], [6.719, 5.653, 20.212], [6.638, 1.889, 18.404], [10.052, 8.35, 20.145], [10.22, 7.106, 16.637], [9.946, 1.302, 17.741], [6.631, 0.653, 22.45], [3.953, 8.536, 18.749], [1.424, 5.521, 18.292], [10.13, 9.782, 23.916], [1.382, 8.489, 23.547], [4.881, 9.74, 21.966], [1.382, 1.77, 22.16], [8.286, 9.504, 19.779], [1.476, 4.294, 19.857], [4.882, 4.491, 21.965], [6.632, 2.088, 23.976], [6.632, 9.78, 23.922], [4.882, 8.486, 23.549], [1.411, 8.095, 18.544], [8.381, 1.769, 22.159], [3.131, 0.653, 22.451], [3.081, 6.844, 18.25], [1.381, 7.018, 22.158], [4.998, 9.756, 19.852], [10.13, 5.904, 22.451], [4.882, 3.238, 23.549], [7.113, 5.62, 16.396], [2.29, 3.802, 12.438], [8.697, 4.442, 14.413], [9.944, 7.697, 11.46], [8.61, 2.878, 18.516], [8.374, 8.262, 15.758], [4.904, 3.153, 18.078], [1.839, 7.765, 12.648], [1.194, 8.806, 16.058], [2.727, 9.485, 11.528], [4.986, 4.52, 15.59], [2.221, 1.057, 12.666], [9.226, 0.97, 14.005], [2.968, 1.761, 18.238], [4.694, 9.485, 16.118], [4.488, 0.293, 13.663], [3.158, 5.742, 20.284], [9.892, 2.567, 16.221]]}, "structure_after_r2SCAN": {"cell_angstrom": [10.5, 10.5, 29.0], "elements": "O O Si O O O O O O Si Si Si Si O O Si O Si O O O Si Si O O Si O O Si O O O O Si O Si Si O O Si O O O O O O O O Si O O O Si O O O O Si Si Si Si O Si Si O O O O O Si O O Hf O O Hf O Hf Hf O O O Hf Hf O O Hf O Hf O Hf O O O Hf O Hf O O O O O Hf O O O O O O O O O O O O O O O O Hf O O Hf Hf O O O Hf O O Hf Hf O O O Hf O O Hf Hf O Hf Hf Hf O Ba O O O Nd O O Nd Nd Ba O Ba Nd Ba O O O", "tags": "110010010100100011101110111010101001111001101001011001010110000100111010212121212121211122222212111112212222111211112111111211222211222212212122111111111111111111", "positions_angstrom": [[0.674, 2.159, 18.428], [4.662, 4.466, 12.649], [0.344, 5.976, 5.95], [9.718, 9.804, 5.138], [4.008, 4.171, 10.168], [4.152, 6.838, 7.636], [7.251, 0.693, 5.022], [9.262, 4.129, 9.892], [0.529, 8.757, 7.257], [5.864, 10.136, 12.986], [0.458, 9.596, 8.629], [3.5, 6.407, 6.209], [5.156, 4.831, 11.204], [6.832, 5.11, 6.5], [0.654, 3.058, 7.681], [5.507, 4.121, 6.368], [6.853, 10.406, 9.496], [8.904, 8.716, 10.75], [7.795, 5.753, 8.841], [6.113, 8.684, 7.642], [2.891, 2.22, 8.867], [4.379, 2.954, 9.133], [7.948, 5.013, 10.289], [4.323, 5.068, 5.753], [8.71, 9.892, 11.762], [0.236, 7.245, 12.663], [5.288, 6.44, 10.986], [5.189, 3.599, 7.876], [1.257, 2.018, 8.742], [5.562, 2.706, 5.496], [6.544, 4.24, 10.557], [8.28, 10.356, 7.226], [6.354, 0.845, 12.012], [6.818, 10.139, 7.909], [4.544, 0.043, 5.106], [9.546, 2.76, 10.664], [2.882, 0.777, 13.95], [4.653, 8.496, 9.684], [9.538, 9.19, 9.318], [5.759, 1.071, 5.659], [3.595, 9.379, 7.257], [6.765, 9.653, 14.183], [5.386, 1.93, 9.891], [9.48, 6.137, 6.879], [1.029, -0.413, 17.716], [8.721, 3.647, 7.23], [3.735, 7.748, 5.248], [1.675, 9.292, 9.628], [0.486, 8.895, 5.623], [0.548, 2.28, 10.217], [5.399, 8.86, 12.006], [1.92, 6.02, 6.427], [4.563, 8.34, 8.061], [2.86, 6.703, 15.971], [1.916, 9.595, 5.178], [8.274, 5.434, 11.844], [0.292, 7.362, 5.053], [5.841, 7.925, 10.748], [6.733, 1.188, 10.482], [8.717, 0.44, 5.754], [3.476, 9.358, 5.628], [0.119, 4.393, 5.471], [10.071, 3.192, 6.465], [9.25, 4.658, 12.923], [9.642, 1.796, 5.753], [0.574, 0.648, 8.253], [10.154, 8.11, 13.881], [8.21, 1.885, 10.442], [3.042, 2.329, 14.271], [8.234, 5.179, 7.367], [7.413, 7.944, 10.449], [5.866, 0.78, 7.256], [6.42, 5.314, 22.058], [6.848, 2.074, 16.12], [4.671, 6.428, 21.767], [6.616, 6.166, 17.781], [6.418, 3.942, 23.53], [4.649, 3.776, 19.362], [1.172, 2.651, 23.158], [6.302, 7.84, 19.347], [2.922, 3.942, 23.528], [7.943, -0.265, 17.787], [8.171, 7.901, 23.154], [0.94, 9.109, 19.488], [1.174, 9.156, 21.571], [0.111, 5.579, 12.931], [8.065, 3.749, 19.546], [8.495, 4.858, 17.888], [2.92, 5.314, 22.055], [2.92, 9.192, 23.53], [9.921, 0.068, 22.054], [9.921, 3.944, 23.53], [2.921, 1.501, 23.584], [6.421, 6.751, 23.582], [10.021, 6.341, 18.221], [1.172, 3.906, 21.574], [8.249, 3.462, 16.212], [8.268, 7.459, 17.916], [2.987, 2.64, 19.642], [2.854, -0.363, 19.867], [9.735, 9.888, 15.915], [8.169, 3.906, 21.575], [8.171, 2.65, 23.157], [2.372, -0.102, 15.201], [9.921, 1.503, 23.582], [2.92, 6.75, 23.58], [4.671, 1.179, 21.767], [9.921, 6.754, 23.582], [6.479, -0.117, 19.94], [9.751, 3.183, 12.237], [6.258, 7.37, 16.285], [8.169, 9.156, 21.57], [9.941, 4.807, 19.94], [9.852, -0.142, 19.821], [6.339, 2.584, 19.592], [4.911, -0.101, 17.807], [8.17, 6.43, 21.766], [4.673, 5.261, 17.903], [6.533, 5.087, 19.805], [6.426, 1.304, 17.979], [9.844, 7.791, 19.747], [10.038, 6.78, 16.273], [9.796, 0.806, 17.448], [6.42, 0.065, 22.057], [3.792, 7.964, 18.303], [1.198, 4.967, 17.887], [9.92, 9.194, 23.523], [1.172, 7.901, 23.154], [4.67, 9.152, 21.573], [1.172, 1.182, 21.767], [8.064, 8.939, 19.396], [1.276, 3.741, 19.464], [4.672, 3.904, 21.572], [6.422, 1.501, 23.583], [6.421, 9.192, 23.529], [4.671, 7.898, 23.156], [1.259, 7.535, 18.214], [8.171, 1.182, 21.766], [2.92, 0.065, 22.058], [2.878, 6.264, 17.886], [1.17, 6.431, 21.765], [4.801, 9.172, 19.456], [9.92, 5.316, 22.058], [4.672, 2.65, 23.156], [6.766, 4.843, 16.236], [2.19, 3.687, 12.341], [8.644, 4.268, 14.317], [9.912, 7.534, 11.281], [8.408, 2.286, 18.187], [8.269, 8.182, 15.589], [4.674, 2.561, 17.676], [1.82, 7.534, 12.47], [1.099, 8.382, 15.881], [2.82, 9.227, 11.477], [4.663, 4.085, 15.365], [1.959, 0.568, 12.604], [9.7, 0.601, 13.716], [2.805, 1.135, 17.942], [4.523, 8.814, 15.752], [4.332, 0.036, 13.468], [2.926, 5.175, 19.888], [9.775, 2.103, 15.922]]}, "notes_on_the_results": {"known_limit": "Where our DFT code holds a lanthanide's 4f shell in the core, it uses pslibrary's PAW files with an added f projector. That projector was set by agreement with VASP, so a repeat in VASP isn't wholly independent. "}, "run_times": ["melt and quench of 2 cells with the learned potential PET-MAD, 64 runs (162 atoms): 2,136 to 4,537 s each on 4 vCPUs (AMD EPYC, Intel Xeon).", "r²SCAN relaxation in our DFT code, 128 runs (162 atoms): 134 to 1,223 s each on 16 vCPUs (AMD EPYC, Intel Xeon).", "HSE06 single point in our DFT code, 4 runs (162 atoms): 414 to 756 s each on 16 vCPUs (AMD EPYC, Intel Xeon)."]}